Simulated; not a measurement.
{"formula": "Mg4V2O9", "space_group": "P-3c1", "property": "Raman spectrum", "method": {"name": "harmonic modes at Γ, from force constants, Born charges and Raman tensors by perturbation theory in r²SCAN, with Placzek's formula for a powder's areas at 532 nm and 300 K, off resonance", "program": "The DFT code, with our own scripts for the modes, their symmetries and their areas", "known_error": "In our tests on 40 insulators, half of 110 measured Raman lines were met within 1.4%, and nine in ten within 7%; the line of largest area was the one that is measured strongest in 8 of 10 crystals (whose spectra we took from memory), and no efficiency was set against a measured one."}, "notes": ["Strongest means of largest area. Widths aren't calculated, and a narrow line may stand taller.", "Only a few kinds of bond are examined in naming a mode's motion, so it may also stretch others.", "The remaining notes are on the crystal's structure and ground state.", "In our tests on thirteen oxides of pentavalent V, the gap in r²SCAN was from 13% narrower than the measured one to 30% wider, and more often wider."], "caution": "Some of these results are doubtful; see the notes after them.", "structure": {"cell": {"a": 5.027, "c": 13.582}, "sites": [["Mg", "4d", "1/3", "2/3", 0.0201], ["Mg", "4d", "1/3", "2/3", 0.3073], ["V", "4c", 0, 0, 0.1448], ["O", "6f", 0.2824, 0, 0.25], ["O", "12g", 0.0303, 0.3304, 0.9133]], "relaxed_in": "r²SCAN", "starting_structure": "a calculated one from the Alexandria database"}, "values": {"lines_allowed_by_symmetry": 22, "strongest_line_cm-1": 808, "strongest_line_percent_of_area": 27, "strongest_line_efficiency_1e-9_per_cm_per_sr": 630, "total_efficiency_1e-9_per_cm_per_sr": 2400, "lines": [{"frequency_cm-1": 106, "symmetry": "Eg", "area_percent_of_strongest": 3, "kinetic_energy_and_motion": "O 46%, V 30%, Mg 24%"}, {"frequency_cm-1": 153, "symmetry": "Eg", "area_percent_of_strongest": 93, "kinetic_energy_and_motion": "V 70%, O 22%"}, {"frequency_cm-1": 221, "symmetry": "A1g", "area_percent_of_strongest": 8, "kinetic_energy_and_motion": "Mg 90%"}, {"frequency_cm-1": 235, "symmetry": "Eg", "area_percent_of_strongest": 19, "kinetic_energy_and_motion": "O 83%, Mg 16%"}, {"frequency_cm-1": 272, "symmetry": "Eg", "area_percent_of_strongest": 1, "kinetic_energy_and_motion": "O 79%, Mg 21%"}, {"frequency_cm-1": 304, "symmetry": "A1g", "area_percent_of_strongest": 22, "kinetic_energy_and_motion": "Mg 70%, V 24%"}, {"frequency_cm-1": 314, "symmetry": "Eg", "area_percent_of_strongest": 4, "kinetic_energy_and_motion": "O 56%, Mg 43%"}, {"frequency_cm-1": 326, "symmetry": "Eg", "area_percent_of_strongest": 11, "kinetic_energy_and_motion": "O 52%, Mg 45%"}, {"frequency_cm-1": 346, "symmetry": "A1g", "area_percent_of_strongest": 7, "kinetic_energy_and_motion": "O 64%, Mg 19%, V 17%"}, {"frequency_cm-1": 356, "symmetry": "Eg", "area_percent_of_strongest": 1, "kinetic_energy_and_motion": "Mg 48%, O 37%"}, {"frequency_cm-1": 375, "symmetry": "Eg", "area_percent_of_strongest": 4, "kinetic_energy_and_motion": "Mg 57%, O 30%"}, {"frequency_cm-1": 390, "symmetry": "Eg", "area_percent_of_strongest": 10, "kinetic_energy_and_motion": "Mg 62%, O 38%"}, {"frequency_cm-1": 401, "symmetry": "A1g", "area_percent_of_strongest": 2, "kinetic_energy_and_motion": "O 57%, V 31%"}, {"frequency_cm-1": 437, "symmetry": "Eg", "area_percent_of_strongest": 14, "kinetic_energy_and_motion": "O 63%, Mg 32%"}, {"frequency_cm-1": 463, "symmetry": "Eg", "area_percent_of_strongest": 7, "kinetic_energy_and_motion": "O 61%, Mg 21%, V 19%"}, {"frequency_cm-1": 476, "symmetry": "A1g", "area_percent_of_strongest": 12, "kinetic_energy_and_motion": "O 83%"}, {"frequency_cm-1": 492, "symmetry": "Eg", "area_percent_of_strongest": 7, "kinetic_energy_and_motion": "O 86%"}, {"frequency_cm-1": 633, "symmetry": "Eg", "area_percent_of_strongest": 7, "kinetic_energy_and_motion": "O 89%"}, {"frequency_cm-1": 644, "symmetry": "Eg", "area_percent_of_strongest": 21, "kinetic_energy_and_motion": "O 83%; stretches V–O"}, {"frequency_cm-1": 654, "symmetry": "Eg", "area_percent_of_strongest": 6, "kinetic_energy_and_motion": "O 76%, V 20%; stretches V–O"}, {"frequency_cm-1": 657, "symmetry": "A1g", "area_percent_of_strongest": 14, "kinetic_energy_and_motion": "O 93%; stretches V–O"}, {"frequency_cm-1": 808, "symmetry": "A1g", "area_percent_of_strongest": 100, "kinetic_energy_and_motion": "O 89%; stretches V–O"}], "optical_modes_by_where_symmetry_allows_them": {"Raman": "7A1g + 15Eg", "infrared": "7A2u + 14Eu", "neither Raman nor infrared": "7A1u + 8A2g"}, "mean_electronic_permittivity": 4.56}, "ground_state": {"method": "r²SCAN", "program": "dft", "energy_above_hull_meV_per_atom": 70, "magnetic_order": "none"}, "notes_on_the_results": {"notes": ["The line at 153 cm⁻¹ is 93% as strong as the strongest, so a small error could make them change places.", "In the vibration at 808 cm⁻¹, with the largest move of an atom taken as 0.1 Å, the first-order changes of length include −0.01 to +0.11 Å for V–O (1.77 to 2.01 Å long, and changing most at 1.77) and −0.07 to +0.01 Å for Mg–O (1.98 to 2.17 Å long, and changing most at 2.17).", "For the three strongest lines, the sites with at least 15% of the kinetic energy are: O2 (86%) in the A1g line at 808 cm⁻¹; V (70%) and O2 (17%) in the Eg line at 153 cm⁻¹; Mg2 (48%), V (24%) and Mg1 (22%) in the A1g line at 304 cm⁻¹. An element's sites are numbered in the structure's order.", "With a least direct gap of only 2.37 eV in r²SCAN, the Raman strengths are rough, and in our test a gap of 1.2 eV gave ZnO the wrong strongest line. They grow fast as a gap narrows, so any error in the gap shows in them, and a laser of 2.33 eV that is near the real gap, or above it, gives other strengths, by resonance.", "A separate calculation of its harmonic spectrum, by frozen waves, found no imaginary mode at its own wavevectors."]}, "run_times": {"this_property": ["r²SCAN DFPT Γ-point phonons, permittivity and Born charges with their ground state (30 atoms, 54 k-points, further k-points of its own for the field's response): 56 s on 16 vCPUs (AMD EPYC).", "r²SCAN DFPT Raman tensors and χ⁽²⁾ with their ground state (30 atoms, 50 k-points, further k-points of its own for the field's response): 95 s on 16 vCPUs (Intel Xeon).", "Together these used 40 vCPU-minutes."]}}